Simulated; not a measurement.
{"formula": "Au4Ge2Bi3", "space_group": "P-1", "property": "Mössbauer parameters", "of": {"nucleus": "197Au"}, "method": {"name": "r²SCAN", "program": "dft", "known_error": "Those of linear gold(I) were 11 to 38% too small, and those of square-planar gold(III) up to 1.9 mm/s off, most of all where the measured one is near zero."}, "notes": ["Spin–orbit coupling is left out, which can move the gradients at and beside Au and Bi. In our tests it moved some heavy elements' by next to nothing, and Bi's in Bi₂Se₃ by over half.", "The line was fitted to shifts from −1.47 to +2.45 mm/s, so one outside that range may be further off.", "The remaining notes are on the crystal's structure and ground state.", "The crystal's structure is within 0.1 Å of space group C2/m."], "structure": {"cell": {"a": 4.118, "b": 6.553, "c": 8.698, "alpha": 111.07, "beta": 90.2, "gamma": 108.35}, "sites": [["Au", "2i", 0.0754, 0.1485, 0.385], ["Au", "2i", 0.3083, 0.6172, 0.9262], ["Ge", "2i", 0.2954, 0.5917, 0.6247], ["Bi", "1a", 0, 0, 0], ["Bi", "2i", 0.3933, 0.7868, 0.2768]], "relaxed_in": "r²SCAN", "starting_structure": "a calculated one from the Alexandria database"}, "values": {"sites": {"Au1": {"isomer_shift_mm_per_s": null, "quadrupole_splitting_mm_per_s": 1.69, "Vzz_1e21_V_per_m2": 15.6, "asymmetry": 0.38, "Vzz_axis": "at 70° to its shortest bond (to Ge)"}, "Au2": {"isomer_shift_mm_per_s": null, "quadrupole_splitting_mm_per_s": -1.58, "Vzz_1e21_V_per_m2": -14.8, "asymmetry": 0.17, "Vzz_axis": "towards a neighbouring Bi"}}}, "ground_state": {"method": "r²SCAN", "program": "dft", "energy_above_hull_meV_per_atom": 77, "magnetic_order": "none"}, "notes_on_the_results": {"notes": ["The parameters are for atoms at rest. Velocities are for the γ ray of 77.3 keV. The splitting has the sign of eQVzz, for the ground level's tabulated quadrupole moment Q of +547 mb (Stone, IAEA, INDC(NDS)-0833, 2021). A site's number counts its element's sites in the structure's order.", "At Au1 the isomer shift comes out as +3.12 mm/s.", "At Au2 the isomer shift comes out as +3.04 mm/s.", "By Löwdin's projections in the DFT code, Au1's d orbitals hold 9.60 electrons, and dxy + dx²−y² − (dxz + dyz)/2 − dz² is −0.09, with z along the axis of Vzz; Au2's d orbitals hold 9.66 electrons, and dxy + dx²−y² − (dxz + dyz)/2 − dz² is +0.09, with z along the axis of Vzz. These counts move charge from anions to cations, so they compare only between sites with like neighbours, and to about 0.03 electron. A positive imbalance makes Vzz more positive, but uneven p orbitals, which aren't counted, often outweigh it.", "The isomer shift is against a source in Pt, from the density at the nucleus by a straight line that is fitted to the measured shifts of 12 sites. It misses those by nearly a fifth of their range, so the shift isn't given as a value."]}, "run_times": {"this_property": ["r²SCAN single point with electric field gradients (9 atoms, 2,080 k-points): 2.6 min on 16 vCPUs (Intel Xeon).", "r²SCAN single point with electric field gradients on a coarser k-mesh as a check (9 atoms, 1,040 k-points): 92 s on 16 vCPUs (Intel Xeon).", "r²SCAN single point (9 atoms, 480 k-points): 32 s on 16 vCPUs (Intel Xeon).", "Together these used 75 vCPU-minutes."]}}